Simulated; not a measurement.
{"formula": "FeCu3Al4", "space_group": "P4/mmm", "property": "electric field gradients and quadrupole couplings", "method": {"name": "r²SCAN", "program": "dft", "known_error": "In our tests on 74 crystals, none a known magnet or with a U, 83 quadrupole couplings lay typically 10% from the measured ones, but small ones can be far off, and in four salts with nearly degenerate d orbitals Fe's Mössbauer splittings were mostly 1.6 to 3 times too large."}, "notes": ["The gradients are those of the magnetic state, whose order, uneven filling of the orbitals or slight distortion can give a site a gradient or an asymmetry that the structure's symmetry forbids. An NQR line leaves out the hyperfine field of that order, which would split it.", "The remaining notes are on the crystal's structure and ground state.", "r²SCAN puts the magnetic metals Cr, Fe and Co too low in energy beside many of their compounds, so one that has been made can seem unstable, most of all where that element is among its competing phases.", "r²SCAN can give a metal moments that are too large, or that the real one lacks, and can choose the wrong order."], "caution": "Some of these results are doubtful; see the notes after them.", "values": {"sites": null}, "structure": {"cell": {"a": 2.912, "c": 11.874}, "sites": [["Fe", "1a", 0, 0, 0], ["Cu", "1b", 0, 0, 0.5], ["Cu", "2g", 0, 0, 0.2438], ["Al", "2h", 0.5, 0.5, 0.1122], ["Al", "2h", 0.5, 0.5, 0.3703]], "relaxed_in": "r²SCAN", "starting_structure": "a calculated one from the Alexandria database"}, "ground_state": {"method": "r²SCAN", "program": "dft", "energy_above_hull_meV_per_atom": 27, "magnetic_order": "antiferromagnetic"}, "notes_on_the_results": {"notes": ["The gradients are for atoms at rest. Vzz is the tensor's principal value of largest size, in 10²¹ V/m², and η its asymmetry. C_Q is the size of eQVzz/h, for ⁶³Cu, which has spin 3/2 and Q = −220 mb (Stone, IAEA, INDC(NDS)-0833, 2021). A site's number counts its element's sites in the structure's order. None is given as a value, since a gradient at Cu didn't settle.", "The gradient at Cu1 didn't settle, since its Vzz of about −0.23 changes by 0.13 on a coarser mesh of k-points.", "At Cu2, Vzz = −1.29 along c and η = 0, so ⁶³Cu has C_Q = 6.86 MHz and its NQR line at 3.43 MHz.", "By Löwdin's projections, Cu2's d orbitals hold 9.71 electrons, and dxy + dx²−y² − (dxz + dyz)/2 − dz² is 0.00, with z along the axis of Vzz. These counts move charge from anions to cations, so they compare only between sites with like neighbours, and to about 0.03 electron. A positive imbalance makes Vzz more positive, but uneven p orbitals, which aren't counted, often outweigh it.", "Vzz at other sites: Fe +2.99, Al1 +0.96, Al2 −0.26.", "At another element's site that isn't called unsure, a coarser mesh of k-points may change the gradient by up to a quarter, or by 0.04 × 10²¹ V/m² where it is small."]}, "run_times": {"this_property": ["r²SCAN single point with electric field gradients, 2 runs (16 atoms, spin-polarised): 19 s (432 k-points) and 30 s (968 k-points) on 16 vCPUs (AMD EPYC).", "r²SCAN single point (16 atoms, 432 k-points, spin-polarised): 31 s on 16 vCPUs (AMD EPYC).", "Together these used 21 vCPU-minutes."]}}